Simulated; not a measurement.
{"formula": "Cs2Hg2CrBr4", "space_group": "I4/mmm", "property": "orbital make-up of the electronic states", "method": {"name": "r²SCAN+rVV10, with Löwdin's projections of the states", "program": "our DFT code", "known_error": "In our tests on 61 crystals, our DFT code and VASP agreed within 0.05 eV on a centre and 1 point on a share nine times in ten, but another choice of orbitals often changes a share by 10 to 60% of itself, and typically moves a centre by 0.1 eV, or by 0.3 for an early metal's d and 0.7 for a metal's p."}, "notes": ["Our DFT code projects the states on free atoms' orbitals, made orthogonal by Löwdin's method, and our own script averages over energy, so counts and shares are approximate.", "A shell's centre is the mean energy of the middle 80% of its filled states, over all its element's atoms, and its marks are the means around their 10% and 90% points. Its count includes its share of the bonds, so a formally empty shell has one too.", "Energies are from the valence-band top, and states are counted down to −17 eV. A shell may have gaps between its marks, so its centre is a mean and needn't be a level. Weight in a distant band can pull a mark far out, and the centre too.", "The shares of the highest filled and the lowest empty state are means over any states that are degenerate with them. Those within 0.3 eV can differ, since a flatter band nearby can outweigh that state.", "The empty d shell of Cs isn't projected on, so the other atoms' shares take in part of that weight.", "These states are calculated without spin–orbit coupling, which would split Br 4p, Cs 5p and Hg 5d.", "The remaining notes are on the crystal's structure and ground state.", "Without a U, the gap in r²SCAN+rVV10 of a compound with moments on an open d shell can be several times too narrow.", "r²SCAN+rVV10 can choose the wrong magnetic order, or give one to a crystal that really has none."], "caution": "Some of these results are doubtful; see the notes after them.", "values": {"filled_shells": {"Cs 5p": {"electrons_per_atom": 6.0, "centre_eV": -8.64, "lower_mark_eV": -8.8, "upper_mark_eV": -8.3}, "Hg 5d": {"electrons_per_atom": 10.0, "centre_eV": -6.25, "lower_mark_eV": -6.6, "upper_mark_eV": -6.1}, "Cr 3d": {"electrons_per_atom": 4.7, "centre_eV": -2.02, "lower_mark_eV": -4.2, "upper_mark_eV": -0.8}, "Br 4p": {"electrons_per_atom": 5.6, "centre_eV": -3.31, "lower_mark_eV": -4.7, "upper_mark_eV": -2.2}}, "shares_within_0.3_eV_of_the_valence_band_top_percent": {"Cr 3d": 50, "Br 4p": 9, "Hg 5d": 2, "the rest": 39}, "shares_within_0.3_eV_of_the_conduction_band_bottom_percent": {"Cr 3d": 60, "Br 4p": 28, "the rest": 12}, "shares_of_the_highest_filled_state_percent": {"Cr 3d": 46, "Br 4p": 11, "Hg 5d": 1, "the rest": 42}, "shares_of_the_lowest_empty_state_percent": {"Cr 3d": 60, "Br 4p": 25, "the rest": 15}}, "structure": {"cell": {"a": 8.074, "c": 9.134}, "sites": [["Cs", "4d", 0, 0.5, 0.25], ["Hg", "4e", 0, 0, 0.3245], ["Cr", "2a", 0, 0, 0], ["Br", "8h", 0.2218, 0.2218, 0]], "relaxed_in": "r²SCAN+rVV10", "starting_structure": "a calculated one from the Alexandria database"}, "ground_state": {"method": "r²SCAN+rVV10", "program": "our DFT code", "energy_above_hull_meV_per_atom": 30, "magnetic_order": "antiferromagnetic"}, "notes_on_the_results": {"notes": ["The highest energy at which Cs 5p holds most of the states is −8.42 eV, and the next band begins 1.50 eV above that.", "The rest of the states lies in shells that aren't named, such as most elements' outer s, or in no orbital, as between the atoms. At the highest filled state it is so large that the named shells are a poor description. Most metals' empty p shells aren't projected on, so their neighbours' counts and shares take in part of that weight."]}, "run_times": {"this_property": ["Our DFT code, r²SCAN+rVV10 single point with density of states (36 atoms, 48 k-points, 243-point k-mesh for the density of states, spin-polarised): 7.6 min on 16 vCPUs (Intel Xeon)."]}}